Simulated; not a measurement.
{"property": "adsorption energy", "adsorbate": "SiHMe3", "adsorbate_name": "trimethylsilane", "adsorbate_formula": "C3H10Si", "surface": "dried amorphous SiO₂, with strained, exposed Si and 1.4 free OH per nm²", "series": ["Adsorption of trimethylsilyl compounds, Me3SiX, on dried amorphous SiO₂, with strained, exposed Si and 1.4 free OH per nm², changing the group X", "Adsorption of the methylsilanes on dried amorphous SiO₂, with strained, exposed Si and 1.4 free OH per nm², changing the number of methyl groups", "Adsorption of SiHMe3 on amorphous SiO₂, changing how the surface is ended"], "definition": "The energy of the slab with one adsorbate, less those of the relaxed clean slab and the free adsorbate, so that a negative one means binding. It has no zero-point, thermal or spin–orbit term.", "method": "Plane-wave PAW DFT, with a dipole correction and Gaussian smearing of 0.01 eV, extrapolated to none. r²SCAN+rVV10 relaxed the slabs at a cutoff of 570 eV with the Γ point. rev-vdW-DF2, RPBE-D3, HSE06-D3 and ωB97M-V are self-consistent single points on those structures, at 510 eV (570 for ωB97M-V). D3 is the dftd3 library's, with zero damping for RPBE and Becke–Johnson damping for HSE06. The free adsorbate is in a box, at Γ, relaxed from a conformer that the learned potential OrbMol chose. The DFT code's cutoffs are the middle of a smooth edge, and its single points have its search for lower electronic states. The slab's runs have no spin, and that with the adsorbate was tested for a magnetic state.", "slab": "The slab was cut from a glass that the learned potential PET-MAD-S 1.6 quenched from the melt, and that r²SCAN+rVV10 relaxed to zero stress. Its lower part is held, and the cut bonds there are capped with H or OH. That potential chose which silanols to condense, and annealed the top, and r²SCAN+rVV10 then chose among several forms. Its cell has 58 O, 29 Si and 8 H, and one adsorbate on one side, which is 0.69 per nm².", "search": "The learned potential PET-MAD with D3 and another learned potential proposed poses from 240 starts and 48 further moves. DFT took a few steps in 13 trials, and went on to relax 7. The search was for the whole molecule, and didn't look for its reactions, whose products may lie much lower. Starts were put in contact, so a barrier may lie between the gas and a structure here.", "known_errors": "Against 14 measured energies of small molecules on hydroxylated silica, r²SCAN+rVV10 failed our check. It missed them by 0.51 eV on average (95% of their mean), mostly binding too strongly, and changes between like cases by 0.30 eV (326%). The other methods' errors in the energies were 83% in rev-vdW-DF2, 78% in RPBE-D3, 101% in HSE06-D3 and 93% in ωB97M-V. All but one of those cases set a powder against the best site of a small patch of glass, which has deep hollows and strained Si. They leave out additions across a Si–O bond, by a rule made after the first results. On quartz, the one crystal, r²SCAN+rVV10's error was 5%. None of those adsorbates had Si. In 76 adsorptions of molecules on silicon and, less often, its oxide and nitride, mostly weak ones, the mean differences from our values corrected to CCSD(T) were 8% (0.05 eV) for r²SCAN+rVV10, 10% for rev-vdW-DF2, 12% for ωB97M-V, 15% for RPBE-D3 and 17% for HSE06-D3. In 70 random cases, two searches that were at least as thorough as this one differed by over 0.05 eV in five (by up to 1.2 eV, or about 50%), and in a sixth only one of them found a minimum with the molecule whole. So a lower structure is missed in a few per cent or more. In 25 cases, 1.3 to 2 times the area moved the energy by 0.02 eV on average (1%), and 0.19 at most. In 27 cases on nine crystalline faces, a slab half as thick again moved it by 0.01 eV on average (1%) and 0.08 at most, but on rutile TiO₂(110) the thickness moved it by up to 0.3 eV (12%). ", "notes": ["This is one patch of 1.5 nm² of one glass, whose sites differ from each other and from other patches'. It has strained small rings, and hollows about 5 Å deep. Its two silanols are a vicinal pair, with no hydrogen bond. One top Si is strongly flattened, and may be unusually reactive.", "The energies here count from a higher, metastable form."], "lower_product_from_another_start": {"about": "So in r²SCAN+rVV10 the whole adsorbate is at best metastable. The barrier to this wasn't calculated and may be high, and other products may lie lower.", "binding": "It is split into C3H9Si (bonded to the surface's O) and H (bonded to the surface's Si). Within the adsorbate 1 Si–H bond opened. Within the slab 1 Si–O bond opened."}, "in_r²SCAN+rVV10": {"geometry": {"about": "A bond here is a distance within 0.4 Å of the sum of two covalent radii, or 0.3 Å with H.", "binding": "1 of its H is bonded to 1 Si of the surface.", "bonds_to_the_surface": {"adsorbate H (which had bonds to 1 Si) to surface Si (which had bonds to 4 O)": {"ang": [1.7], "bond_index_ICOBI": [0.3]}}, "height_of_its_lowest_C_over_the_outermost_O_ang": 0.84, "its_most_changed_bonds_free_and_adsorbed_ang": {"Si–H": [[1.492, 1.559]], "Si–C": [[1.87, 1.845], [1.87, 1.855], [1.87, 1.859]]}, "largest_move_in_the_slab_but_for_H_ang": {"O": 0.29}, "shortest_distance_to_its_periodic_images_ang": 7.96}, "parts_of_the_energy_eV": {"straining_the_slab": 0.56, "straining_the_adsorbate": 0.16, "joining_the_two_in_those_shapes": -1.33}, "rVV10's_term_within_the_whole_eV": -0.29, "bader_charges_e": {"net_on_the_adsorbate's_atoms": 0.08, "at_its_closest_bonds_before_and_after": {"adsorbate H (which had bonds to 1 Si)": [-0.72, -0.75], "surface Si (which had bonds to 4 O)": [3.31, 3.28]}}, "dipole_of_the_free_adsorbate_debye": 0.62, "shift_of_the_vacuum_level_on_adsorption_eV": -0.86, "other_relaxed_structures": [{"binding": "Its H is near enough to the surface's Si for a long or partial bond.", "closest_bonds": ["adsorbate H (which had bonds to 1 Si) to surface Si (which had bonds to 4 O), 1.73 Å"], "energy_from_the_same_zero_eV": -0.59}], "structure": {"about": "In Å, from the slab's nearest atom, with z along the outward normal.", "cell_ang": [[12.048, 0.0, 0.0], [-0.184, 12.041, 0.0], [0.0, 0.0, 31.0]], "adsorbate": ["Si 0.93 -1.29 2.64", "H 0.57 -0.18 1.59", "C 0.06 -2.86 2.22", "H -1.02 -2.72 2.13", "H 0.24 -3.59 3.01", "H 0.42 -3.28 1.28", "C 0.28 -0.48 4.18", "H -0.80 -0.35 4.13", "H 0.74 0.49 4.35", "H 0.50 -1.11 5.05", "C 2.78 -1.35 2.55", "H 3.23 -0.44 2.94", "H 3.15 -2.19 3.15", "H 3.12 -1.49 1.53"], "nearest_atoms_of_the_slab": ["Si 0.00 0.00 0.00", "O -0.66 1.42 0.69", "O 1.00 -1.34 -0.38", "O -1.50 -0.83 0.12", "O 0.99 1.00 -0.92", "O 3.11 -3.02 -0.84", "O 5.32 -2.99 0.54", "O 2.92 -4.75 1.01", "Si 4.06 -3.97 0.06", "Si 2.16 -1.83 -1.43", "O -1.80 -5.67 1.22", "O 0.59 -6.43 0.77", "Si 2.20 -6.19 0.59", "O 3.19 -0.65 -1.87", "H -2.76 -5.70 1.16", "O 5.68 -0.90 -1.07", "Si -1.99 2.24 0.29", "Si -3.10 -0.44 -0.04", "Si 6.47 -2.11 -0.30", "Si -0.96 -6.80 0.40"]}}, "orbital_levels_from_the_vacuum_eV": {"about": "A thin slab's edges differ from a thick crystal's, and may be those of either face. An empty level within 1.2 eV of the vacuum is left out.", "r²SCAN+rVV10": {"clean_slab_over_the_whole_zone": {"highest_filled": -8.0, "lowest_empty": -2.19}, "free_adsorbate": {"highest_filled": -7.49}, "with_the_adsorbate_on_the_mesh": {"highest_filled": -6.83, "lowest_empty": -1.39, "shares_of_those_on_the_adsorbate": [0.01, 0.19]}}, "HSE06": {"clean_slab_over_the_whole_zone": {"highest_filled": -8.93, "lowest_empty": -2.01}, "free_adsorbate": {"highest_filled": -8.15}, "with_the_adsorbate_on_the_mesh": {"highest_filled": -7.74, "lowest_empty": -1.21, "shares_of_those_on_the_adsorbate": [0.01, 0.2]}}}, "runs_below": "They are those on the slab with its adsorbate, and any that ran out of memory. The references' had like inputs, and are left out with their warnings. The first steps were stopped after six on purpose, which the DFT code can call a failure.", "run_times": ["relaxations with a learned potential, and not DFT (109 atoms): 35 s on one shared H100.", "search for poses with the learned potential PET-MAD-S 1.6.0 and D3 (109 atoms): 951 s on 16 vCPUs (Intel Xeon).", "r²SCAN+rVV10 first steps from several poses in the DFT code, 4 runs (109 atoms): 108 to 566 s each on 8 vCPUs (AMD EPYC, Intel Xeon).", "r²SCAN+rVV10 relaxation, 7 runs (109 atoms): 46 to 692 s each on 8 vCPUs (AMD EPYC, Intel Xeon).", "r²SCAN+rVV10 single point, 3 runs (109 atoms): 147 to 150 s each on 8 vCPUs (AMD EPYC, Intel Xeon).", "rev-vdW-DF2 and RPBE single points, 2 runs (109 atoms): 30 to 54 s each on 8 vCPUs (AMD EPYC, Intel Xeon).", "HSE06 single point, 2 runs (109 atoms): 216 to 268 s each on 8 vCPUs (AMD EPYC).", "ωB97M-V single point, 2 runs (109 atoms): 552 to 638 s each on 8 vCPUs (AMD EPYC)."]}